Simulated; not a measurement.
{"formula": "Cs2Zn3SnAs4", "space_group": "C222", "property": "spin–orbit splittings at the band edges", "method": {"name": "r²SCAN with spin–orbit coupling", "program": "dft", "known_error": "In our tests on 11 semiconductors with no atom heavier than tellurium, r²SCAN's split-off energies were typically 5% under the measured ones (in Carrier and Wei, arXiv:cond-mat/0403409), while its gaps are usually too narrow, and its spin splittings have had only one test against measurement (Sakano et al., arXiv:1205.3005)."}, "notes": ["The bands, and so the gap, were made self-consistent with spin–orbit coupling, with no atom moved."], "caution": "The crystal's structure or ground state is in some doubt; see the notes after the results.", "structure": {"cell": {"a": 5.922, "b": 15.197, "c": 5.922}, "sites": [["Cs", "4k", 0.25, 0.25, 0.2525], ["Zn", "2a", 0, 0, 0], ["Zn", "2b", 0, 0.5, 0], ["Zn", "2c", 0.5, 0, 0.5], ["Sn", "2d", 0, 0, 0.5], ["As", "8l", 0.2449, 0.3984, 0.7553]], "relaxed_in": "r²SCAN+rVV10", "starting_structure": "a calculated one, made by putting other elements into a structure from the Materials Project or the Crystallography Open Database and relaxing it with the learned potential PET-OMat"}, "values": {"r²SCAN_gap_without_the_coupling_eV": 0.07, "r²SCAN_gap_with_the_coupling_eV": 0.0}, "ground_state": {"method": "r²SCAN+rVV10", "program": "dft", "energy_above_hull_meV_per_atom": 8, "magnetic_order": "none"}, "notes_on_the_results": {"notes": ["With the coupling any gap is under 0.05 eV in this functional, so there are no band edges to tell of.", "HSE06 with the coupling keeps a gap, of 0.33 eV.", "The remaining notes are on the crystal's structure and ground state.", "The crystal lies 8 meV per atom above another structure of this formula, one from our own calculations in space group Ibam.", "In r²SCAN+rVV10, a gap as narrow as this crystal's is often half the real one, or less.", "Spin–orbit coupling takes the ground state's density of states at the Fermi level from 0.00 to 0.02 per eV per atom."]}, "run_times": {"this_property": ["r²SCAN single point (10 atoms, 36 k-points): 10 s on 4 vCPUs (AMD EPYC).", "r²SCAN single point (10 atoms, 420 k-points): 12 s on 16 vCPUs (AMD EPYC).", "r²SCAN single point with band energies (10 atoms, 200 k-points, bands at 166 k-points): 17 s on 16 vCPUs (AMD EPYC).", "r²SCAN single point with band energies (10 atoms, 200 k-points, bands at 9 k-points): 22 s on 4 vCPUs (Intel Xeon).", "r²SCAN+SOC single point with band energies (10 atoms, 120 k-points, with a search for the band edges over many further k-points): 44 s on 16 vCPUs (AMD EPYC).", "Together these used 22 vCPU-minutes."]}}